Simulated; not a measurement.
{"formula": "Sr5CaSe6", "space_group": "C2/m", "property": "electronic permittivity and Born charges", "method": {"name": "HSE06 perturbation theory, with the ions held, on the structure from r²SCAN+rVV10", "program": "dft", "known_error": "In our tests of HSE06 on 19 crystals without moments, the electronic permittivity was typically 2% from the measured one, and at worst 35% too low."}, "notes": ["The indices and the reflectance, at normal incidence, hold well below the gap and above the vibrations, and the polarisability is by Clausius and Mossotti's relation. A single permittivity is a mean over directions, and the single index and the reflectance follow from the mean electronic permittivity. The principal indices are listed lowest first, and the birefringence is their spread.", "Tensors have x along a and y in the plane of a and b, and a Born tensor is that of the atom at its site's listed position, with a row for each direction of the field. An element's sites are numbered in the structure's order.", "The structure's stability wasn't tested in HSE06.", "The remaining notes are on the crystal's structure and ground state.", "The gap in r²SCAN+rVV10 is typically 20 to 30% too narrow, by our tests."], "caution": "Some of these results are doubtful; see the notes after them.", "structure": {"cell": {"a": 7.581, "b": 13.13, "c": 7.579, "beta": 109.49}, "sites": [["Sr", "2a", 0, 0, 0], ["Sr", "4g", 0, 0.3324, 0], ["Sr", "4h", 0, 0.1665, 0.5], ["Ca", "2d", 0, 0.5, 0.5], ["Se", "4i", 0.256, 0, 0.7455], ["Se", "8j", 0.2449, 0.3369, 0.7457]], "relaxed_in": "r²SCAN+rVV10", "starting_structure": "a calculated one from the Alexandria database"}, "values": {"electronic_permittivity": 4.69, "refractive_index": 2.17, "principal_refractive_indices": [2.163, 2.165, 2.168], "birefringence": 0.005, "reflectance_below_the_gap": 0.136, "electronic_polarisability_Å3_per_formula_unit": 46.8, "electronic_permittivity_tensor": [[4.7, 0, 0], [0, 4.69, 0], [0, 0, 4.68]], "born_charges_e": [{"site": "Sr1", "mean": 2.35, "tensor": [[2.38, 0, 0.04], [0, 2.29, 0], [0.03, 0, 2.38]]}, {"site": "Sr2", "mean": 2.35, "tensor": [[2.31, 0, -0.02], [0, 2.36, 0], [-0.01, 0, 2.38]]}, {"site": "Sr3", "mean": 2.34, "tensor": [[2.37, 0, 0], [0, 2.37, 0], [0, 0, 2.29]]}, {"site": "Ca", "mean": 2.33, "tensor": [[2.33, 0, 0], [0, 2.32, 0], [0, 0, 2.35]]}, {"site": "Se1", "mean": -2.34, "tensor": [[-2.35, 0, 0.02], [0, -2.34, 0], [0.02, 0, -2.34]]}, {"site": "Se2", "mean": -2.35, "tensor": [[-2.34, 0, -0.01], [0.01, -2.35, 0.02], [-0.01, 0.02, -2.35]]}]}, "ground_state": {"method": "r²SCAN+rVV10", "program": "dft", "energy_above_hull_meV_per_atom": 8, "magnetic_order": "none"}, "notes_on_the_results": {"notes": ["Those differ slightly, which adds to the error of any difference between the runs, and can by itself fail a check.", "The field's k-mesh was a little too coarse. So HSE06's response is corrected by two thirds of the change that r²SCAN shows from that mesh to a converged one, since HSE06's electronic permittivity changed by about that share in our tests. Uncorrected, the mean electronic permittivity is 4.56."]}, "run_times": {"this_property": ["HSE06 single point (12 atoms, 8 k-points): 13 s on 16 vCPUs (AMD EPYC).", "HSE06 DFPT permittivity and Born charges with their ground state (12 atoms, 8 k-points): 11 min on 16 vCPUs (AMD EPYC).", "r²SCAN DFPT permittivity and Born charges with their ground state (12 atoms, 8 k-points): 2.5 min on 4 vCPUs (AMD EPYC).", "r²SCAN DFPT permittivity and Born charges with their ground state (12 atoms, 3×3×3 k-mesh, further k-points of its own for the field's response): 40 s on 16 vCPUs (AMD EPYC).", "Together these used 3.2 vCPU-hours."]}}